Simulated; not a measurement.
{"formula": "Pd(SeO3)2", "space_group": "P2_1/c", "property": "band gap", "method": {"name": "HSE06, without phonons or spin–orbit coupling, but for the values that name the coupling", "program": "dft", "known_error": "We have no test on such crystals, and in our tests on nine compounds of Pd, Pt or Ir without moments, none an oxide, fluoride or chloride, HSE06 missed the measured gap by 0.3 eV on average, either way."}, "notes": ["If this gap lies between the filled and the empty d levels of Pd, excitations within that shell can absorb light far below it.", "HSE06's band edges were sought on its k-mesh, at points where the ground state's bands lie at or near their edges, and where its own levels pointed to a narrower gap. So a place that symmetry doesn't fix is usually taken from those bands, and is only rough.", "Coordinates of k are in the reciprocal axes of the conventional cell."], "structure": {"cell": {"a": 5.167, "b": 6.817, "c": 8.926, "beta": 124.27}, "sites": [["Pd", "2a", 0, 0, 0], ["Se", "4e", 0.3226, 0.1797, 0.8078], ["O", "4e", 0.1991, 0.0801, 0.2573], ["O", "4e", 0.2847, 0.7319, 0.5816], ["O", "4e", 0.3181, 0.166, 1.0007]], "relaxed_in": "r²SCAN", "starting_structure": "a guess, made by putting other elements into another crystal's structure, and relaxing or resizing it with learned potentials"}, "values": {"band_gap_eV": 2.83, "gap_type": "indirect, but nearly direct", "valence_top_at": "near k = (0, 0.33, 0)", "conduction_bottom_at": "Γ", "least_direct_gap_eV": 2.86, "least_direct_gap_at": "Γ", "band_gap_with_spin_orbit_eV": 2.84}, "ground_state": {"method": "r²SCAN", "program": "dft", "energy_above_hull_meV_per_atom": 0, "band_gap_eV": 1.65, "magnetic_order": "none"}, "notes_on_the_results": {"notes": ["The gap with spin–orbit coupling is HSE06's, plus the 0.01 eV that the coupling adds to the gap in r²SCAN on this structure."]}, "run_times": {"this_property": ["HSE06 single point with band energies (18 atoms, 36 k-points, bands at 8 k-points): 38 s on 16 vCPUs (AMD EPYC).", "r²SCAN+SOC single point with band energies (18 atoms, 36 k-points, with a search for the band edges over many further k-points): 18 s on 16 vCPUs (AMD EPYC).", "Together these used 15 vCPU-minutes.", "Of these, the runs added for a study of the band edges with spin–orbit coupling (methods run: r²SCAN+SOC) used 4.8 vCPU-minutes.", "A calculation may also rest on runs that weren't added for it."]}}